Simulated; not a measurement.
{"formula": "LiAgCu2Br4", "space_group": "I-42m", "property": "refractive index and optical absorption", "method": {"name": "r²SCAN+rVV10 by independent particles, moved to HSE06's gap, without excitons, local fields, phonons or spin–orbit coupling", "program": "dft", "known_error": "In our tests on 54 crystals with direct gaps over 1.2 eV, it missed the refractive index measured below the gap by 3% on average, while Abbe numbers were about a quarter too high, and absorption near the edge was often only half the measured."}, "notes": ["The onsets share the error of HSE06's gap. In our tests on 80 compounds of Cu or Ag, HSE06 missed the measured gap by 0.35 eV on average, and was usually too narrow.", "The remaining notes are on the crystal's structure and ground state.", "r²SCAN binds monovalent Cu in halides too weakly against divalent Cu and the metal, by 0.3 to 0.5 eV for each Cu atom in our tests against measurement. So it makes the real CuCl, CuBr and CuI unstable, and halides with less Cu too stable.", "r²SCAN+rVV10 puts Cu's and Ag's filled d levels too high, so such a compound's gap is typically 1 to 2 eV too narrow, and can close."], "structure": {"cell": {"a": 5.769, "c": 11.7}, "sites": [["Li", "2a", 0, 0, 0], ["Ag", "2b", 0, 0, 0.5], ["Cu", "4d", 0, 0.5, 0.25], ["Br", "8i", 0.2359, 0.2359, 0.1353]], "relaxed_in": "r²SCAN+rVV10", "starting_structure": "a calculated one from the Alexandria database"}, "values": {"refractive_index_at_long_wavelengths": 1.95, "electronic_permittivity": 3.82, "refractive_index_at_589_nm": 2.02, "refractive_index_at_589_nm_by_polarisation": {"across c": 2.03, "along c": 2.01}, "birefringence_at_long_wavelengths": 0.019, "birefringence_at_589_nm": 0.024, "abbe_number": null, "onset_of_direct_absorption_at_1_per_μm_eV": 2.76, "onset_above_band_gap_eV": 0.02, "onset_of_direct_absorption_at_10_per_μm_eV": 4.69, "direct_absorption_at_589_nm_per_μm": 0, "efficiency_of_an_ideal_solar_cell_0.5_μm_thick_by_direct_absorption_percent": 7.6}, "ground_state": {"method": "r²SCAN+rVV10", "program": "dft", "energy_above_hull_meV_per_atom": 57, "magnetic_order": "none"}, "notes_on_the_results": {"notes": ["Every transition is moved up by 1.35 eV, which makes the least direct gap 2.73 eV, as in HSE06. That is also its band gap.", "The transition across r²SCAN+rVV10's least direct gap, at Γ, is allowed: its Kane energy 2|p|²/m is 1.79 eV, as a mean over polarisations. That is summed over the 3 transitions within about 0.03 eV of the lowest.", "The polarisations' onsets lie close together: their spread, from where one reaches 1 per μm to where all do, is 0.02 eV.", "Up to 10 eV, the mean ε₂, smoothed by 0.1 eV, has a peak of 7.0 at 9.3 eV.", "The mean index rises by 0.0743 from 656 to 486 nm, for an Abbe number of 13.8, which doesn't count, since the crystal absorbs at or near those wavelengths.", "Sunlight (AM1.5G) offers 3.7 mA/cm² above the band gap of 2.73 eV, of which a film 500 nm thick on a mirror, with no reflection at its front, absorbs 3.4. With only the radiative loss of a perfect absorber with that gap, a film's efficiency would be 7.6%."]}, "run_times": {"this_property": ["HSE06 single point with band energies (8 atoms, 75 k-points, bands at 4 k-points): 14 s on 16 vCPUs (AMD EPYC).", "r²SCAN+rVV10 single point with independent-particle optics (8 atoms, 5×5×5 k-mesh, 81 bands, k·p interpolation between the k-points): 58 s on 4 vCPUs (Intel Xeon).", "r²SCAN+rVV10 single point with independent-particle optics (8 atoms, 5×5×5 k-mesh, 1 k-point for the optics, 13 empty bands): 42 s on 4 vCPUs (Intel Xeon).", "Together these used 10 vCPU-minutes."]}}